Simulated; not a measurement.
{"formula": "Ba2SmInSe5", "space_group": "Cmc2_1", "property": "relaxed structure and ground state", "method": {"name": "BLYP", "program": "our DFT code", "in_general": "The crystal is relaxed with density functional theory in our DFT code, a plane-wave PAW code, using BLYP, a GGA functional, with spin. DFT starts from a learned potential's guess (PET-MAD or PET-OMat) where that lies near the starting structure, and from the starting structure too where the guess goes far. A few collinear magnetic orders are tried wherever a moment survives, and the relaxation keeps the starting symmetry unless such an order lowers it. All this is at 0 K, for perfectly ordered crystals, without zero-point energy, spin–orbit coupling, a Hubbard U or long-range dispersion forces.", "caveats": ["Sm's empty 4f level may really lie below the conduction band, and narrow the gap.", "Holding 4f in the core can leave false steps in formation energy against La and Lu, which keep it in the valence. We haven't measured them in BLYP. A frozen 4f shell overstates the lanthanides' contraction. In our r²SCAN tests against measured cells, insulators' volumes were typically 2% too large with Pr or Nd and 1 to 2% too small with Dy to Tm, against 0.5% too large with Y, La or Lu.", "Our PAW files hold the 4f electrons of Sm in the core, as those of a trivalent ion, so its 4f moments and levels are left out unless a method treats that shell by name."]}, "notes": ["Sm is calculated as trivalent, with its 4f electrons held in the core, so their moment and levels are left out. Its PAW file is pslibrary's, regenerated by Quantum ESPRESSO 7.5's atomic code with an added f projector that was set by agreement with VASP.", "Holding 4f in the core can leave false steps in formation energy against La and Lu, which keep it in the valence. We haven't measured them in BLYP. A frozen 4f shell overstates the lanthanides' contraction. In our r²SCAN tests against measured cells, insulators' volumes were typically 2% too large with Pr or Nd and 1 to 2% too small with Dy to Tm, against 0.5% too large with Y, La or Lu. Sm's empty 4f level may really lie below the conduction band, and narrow the gap."], "values": {"volume_Å3_per_atom": 33.51, "density_g_per_cm3": 5.15, "formation_energy_eV_per_atom": -1.697, "band_gap_eV": 1.07, "least_direct_gap_eV": 1.07, "magnetic_order_without_4f_moments": "none"}, "structure": {"cell": {"a": 4.407, "b": 19.812, "c": 13.814}, "sites": [["Ba", "4a", 0, 0.1171, 0], ["Ba", "4a", 0, 0.1302, 0.3626], ["Sm", "4a", 0, 0.2105, 0.6572], ["In", "4a", 0, 0.4448, 0.2432], ["Se", "4a", 0, 0.0496, 0.6312], ["Se", "4a", 0, 0.2903, 0.0155], ["Se", "4a", 0, 0.3142, 0.3069], ["Se", "4a", 0, 0.3536, 0.6771], ["Se", "4a", 0, 0.4962, 0.91]], "relaxed_in": "BLYP", "starting_structure": "a measured one from the Crystallography Open Database", "before_relaxation": {"space_group": "Cmc2_1", "cell": {"a": 4.287, "b": 18.805, "c": 13.25}, "sites": [["Ba", "4a", 0, 0.1162, 0], ["Ba", "4a", 0, 0.1312, 0.3675], ["Sm", "4a", 0, 0.2108, 0.6642], ["In", "4a", 0, 0.4486, 0.2447], ["Se", "4a", 0, 0.0481, 0.6324], ["Se", "4a", 0, 0.291, 0.0208], ["Se", "4a", 0, 0.3143, 0.3153], ["Se", "4a", 0, 0.3588, 0.6814], ["Se", "4a", 0, 0.4948, 0.9163]]}}, "measured": ["Measured at 153 K: a = 4.287 Å, b = 18.805 Å and c = 13.250 Å (Yin et al., Inorganic Chemistry, 2012; COD 4329520). The relaxed volume is 12.9% larger. In the measured cell, the relaxed fractional coordinates put every atom within 0.10 Å of its measured place."], "notes_on_the_results": {"notes": ["Relaxed Ba₂SmInSe₅: space group Cmc2_1, 18 atoms in the primitive cell, 33.51 Å³ per atom, 5.15 g/cm³", "Neighbours: Ba1 and Ba2 have 8 Se at 3.34 to 4.04 Å [more Se from 4.79 Å]. Sm has 6 Se at 2.85 to 3.21 Å [SmSe₆ octahedron, uneven bonds, angles 85 to 97°]. In has 4 Se (1 at 2.58, 2 at 2.70 and 1 at 2.73 Å) [InSe₄, with angles of 98, 103, 110 and 120°]. Se1 has 2 In at 2.70 Å (110° apart), 1 Sm at 3.21 Å and 2 Ba at 3.77 and 4.04 Å. Se2 has 2 Sm at 2.95 Å (97° apart) and 3 Ba (2 at 3.43 and 1 at 3.44 Å). Se3 has 1 In at 2.73 Å, 2 Sm at 3.06 Å and 3 Ba at 3.72 Å. Se4 has 1 Sm at 2.85 Å and 4 Ba (2 at 3.34 and 2 at 3.39 Å). Se5 has 1 In at 2.58 Å and 4 Ba (2 at 3.40 and 2 at 3.48 Å). The shortest Sm–In distance is 3.97 Å.", "Formation energy: −1.697 eV per atom, from bcc Ba (space group Im-3m), rhombohedral Sm (space group R-3m), tetragonal In (space group I4/mmm) and trigonal Se (space group P3_121).", "Magnetism: no moments survive from a start with parallel spins. Sm's 4f moment is left out, since its 4f electrons are held in the core.", "Band gap (BLYP): 1.07 eV, direct, at Γ."]}, "run_times": {"this_calculation": ["The learned potential PET-OMat, first guess at the structure, which DFT may not use (18 atoms): 9 s on 4 vCPUs (AMD EPYC).", "Our DFT code, BLYP single point, 2 runs (18 atoms): 50 s (80 k-points) and 97 s (20 k-points, spin-polarised) on 4 vCPUs.", "Our DFT code, BLYP relaxation (18 atoms, 20 k-points, 9 steps): 2.4 min on 4 vCPUs (AMD EPYC).", "Our DFT code, BLYP single point with band energies (18 atoms, 20 k-points, bands at 54 k-points): 67 s on 16 vCPUs (Intel Xeon).", "Our DFT code, BLYP single point with band energies (18 atoms, 20 k-points, bands at 5 k-points): 73 s on 4 vCPUs (Intel Xeon).", "Together these used 43 vCPU-minutes."]}}